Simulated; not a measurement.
{"material": "amorphous SiO₂/largely crystalline HfO₂ with an oxide layer of 75% Nb and 25% Zr", "family": "dipole layers between amorphous silica and largely crystalline hafnia", "design": {"dopant": "Nb", "codopant": "Zr", "share": 25}, "added_cations_1e14_per_cm2": {"Nb": 5.44, "Zr": 1.81}, "method": "Learned potentials made this structure. NEP89 quenched the two films, and PET-MAD relaxed them, and then, with every mass set to 25 u, melted the middle of the stack at 5000 K, held it at 3200 K for 4.5 ps, cooled it to 1400 K in 9 ps and then to 100 K, and relaxed it. r²SCAN at 500 eV (PAW, Γ point, dipole correction) then relaxed it for up to 12 steps, towards 0.12 eV/Å. Atoms tagged 0 stayed where the potentials put them, and those tagged 2 moved as one body. The undoped stacks' and crystalline oxides' values were calculated beforehand in the DFT code, with the same PAW files. A threshold shift is the vacuum step of a blank, which is the same stack with a layer of HfO₂, less this stack's.", "check_against_measurements": "This method missed its check: for six elements, differences between mean shifts were 0.32 V off, where 0.25 was allowed and predicting no change gives 0.44. That supports a large change's direction, and not its size. The other quantities are unchecked. No measured shift was compared for Nb. No measured shift was compared for Zr.", "limits": "There is no silicon channel, gate metal or fixed charge, and the layer was put at the interface by hand. The potentials have no explicit long-range electrostatics. PET-MAD's energies favour large dipoles more than r²SCAN's do, so it probably exaggerates differences between layers. The slab's free faces can set its gap. The melt's height is fixed by an assumed volume for each oxide, which the added thickness mostly repeats.", "note": "This is one small glass. Its step scatters from glass to glass by 0.6 to 1.2 V, depending on the layer, so only the mean of many is a prediction. A state's shares are as the DFT code divides it among the atoms, and another division would give other shares.", "zero_of_the_shifts": "The blank only adds HfO₂ to HfO₂, which should shift nothing, yet its vacuum step lies 0.26 ± 0.05 V from that of the stack with no layer, for an unknown cause. So the zero of these shifts is unsure by about that much, and those from the blank were mostly more negative than the measured ones. This layer's mean shift is negative from the blank and positive from the stack with no layer, so the calculation doesn't show which way it moves a threshold.", "threshold_shift_of_all_cells_V": {"mean": -0.156, "standard_error": 0.06, "cells": 126, "mean_from_the_stack_with_no_layer": 0.112}, "r2SCAN": {"vacuum_step_hafnia_less_silica_eV": -1.126, "slab_gap_eV": 3.246, "highest_filled_state_shares": {"Si": 0.0, "O": 0.95, "Hf": 0.03, "Nb": 0.01, "Zr": 0.0}, "lowest_empty_state_shares": {"Si": 0.0, "O": 0.31, "Hf": 0.03, "Nb": 0.6, "Zr": 0.06}, "threshold_shift_V": -0.786, "largest_force_left_eV_per_angstrom": 0.265, "dopants": {"Nb": {"effective_coordination_number": 4.6, "oxygen_bond_angstrom": 1.92, "share_of_its_oxygens_on_Si": 0.15, "share_of_its_oxygens_on_Hf": 0.74}, "Zr": {"effective_coordination_number": 4.56, "oxygen_bond_angstrom": 2.019, "share_of_its_oxygens_on_Si": 0.22, "share_of_its_oxygens_on_Hf": 0.67}}, "Si_O_Si_bridges": 45, "oxygens_on_one_Si": 6, "O_O_bonds": 0}, "structure_from_the_learned_potentials": {"cell_angstrom": [10.5, 10.5, 30.0], "elements": "Si Si O O O O Si Si O Si Si Si O O Si O O O O O Si Si Si O Si Si O O Si Si O Si O O O O O Si Si O O O O O O O O O O O Si O Si O O O Si O O O Si O O O O O O O O Si Si O O O O O O O O Hf Hf O Hf Hf O O Hf O O Hf Hf O O O Hf O O O O O O O Hf O O Hf Hf Hf Hf O O Hf Hf O O O Hf Hf O O O O O O Hf O O Hf Hf O O O O Hf O O Hf O O O Hf O Hf O O O O O O O O O Nb O Nb Nb Nb O O O O O O O Nb Zr O Zr Nb O O", "tags": "010100010111011111010101011000001110111100011011101101011010000110011010122222112222222112211212121211111112222112212221112122121212211111221111111111111111111111111111111", "positions_angstrom": [[0.085, 1.847, 6.455], [1.024, 8.111, 9.438], [5.733, 1.923, 9.117], [1.544, 2.333, 11.494], [9.48, 2.924, 5.824], [9.494, 8.159, 6.395], [8.336, 3.964, 6.45], [0.939, 8.695, 12.35], [6.788, 7.422, 6.165], [3.14, 2.146, 11.362], [6.825, 2.314, 10.233], [3.555, 10.02, 12.602], [6.843, 3.628, 5.876], [3.24, 6.742, 11.605], [4.615, 7.504, 11.343], [4.012, 2.698, 12.618], [5.824, 6.453, 11.569], [10.03, 9.385, 12.722], [8.656, 5.58, 6.346], [5.392, 6.783, 17.49], [0.212, 9.227, 6.746], [0.532, 3.616, 11.475], [4.4, 2.756, 8.722], [0.151, 1.355, 15.223], [8.275, 7.118, 6.827], [8.746, 7.243, 9.921], [1.285, 8.934, 10.788], [4.267, 8.167, 5.384], [3.259, 9.254, 6.134], [3.869, 7.798, 8.502], [1.657, 8.867, 6.022], [5.261, 3.991, 6.137], [8.511, 2.013, 13.452], [8.232, 5.938, 10.707], [0.885, 7.115, 12.696], [4.216, 2.88, 5.512], [4.645, 8.84, 12.28], [7.192, 1.222, 13.031], [6.962, 5.272, 11.43], [3.606, 3.046, 10.087], [1.594, 2.156, 5.906], [10.28, 0.24, 6.259], [2.362, 7.375, 8.93], [4.759, 7.998, 9.817], [2.164, 9.383, 13.11], [8.092, 7.309, 8.447], [8.258, 1.775, 9.687], [3.417, 0.532, 11.32], [6.661, 3.91, 10.612], [3.715, 9.208, 7.704], [4.453, 1.927, 13.996], [8.38, 8.573, 10.817], [5.203, 6.975, 6.063], [7.212, 5.021, 13.02], [8.313, 3.641, 8.031], [7.507, 10.121, 12.979], [8.501, 8.984, 12.399], [0.012, 2.103, 8.056], [10.34, 7.047, 9.719], [4.516, 6.73, 7.502], [3.172, 1.799, 6.183], [5.078, 5.465, 5.437], [3.427, 1.845, 7.794], [1.427, 4.953, 11.282], [10.04, 3.509, 10.188], [3.462, 0.288, 5.626], [4.916, 3.97, 7.749], [6.068, 1.695, 14.096], [6.55, 1.513, 11.588], [9.313, 2.744, 8.925], [2.02, 5.998, 12.352], [0.502, 9.185, 8.364], [3.43, 1.04, 18.348], [4.363, 4.171, 22.804], [1.886, 2.416, 24.561], [4.695, 5.921, 24.615], [9.945, 2.414, 24.616], [1.887, 5.918, 24.562], [2.229, 6.505, 18.664], [7.648, 4.122, 20.077], [3.252, 9.418, 23.088], [7.135, 9.42, 24.56], [5.84, 7.667, 24.19], [0.589, 4.163, 24.191], [4.363, 0.669, 22.804], [1.835, 7.669, 22.603], [0.588, 7.664, 24.19], [1.158, 0.316, 19.53], [0.449, 2.483, 20.672], [0.591, 0.664, 24.191], [8.503, 9.417, 23.088], [4.518, 7.528, 19.803], [3.059, 5.68, 20.88], [9.615, 0.665, 22.803], [10.082, 4.19, 17.571], [7.086, 7.664, 22.603], [0.137, 9.587, 16.971], [1.886, 9.416, 24.561], [0.442, 8.241, 19.476], [7.137, 5.92, 24.563], [8.634, 9.746, 21.024], [6.004, 9.306, 20.725], [4.094, 5.651, 18.846], [8.36, 2.197, 20.988], [2.889, 2.669, 20.68], [2.156, 7.566, 20.457], [1.245, 4.378, 20.645], [3.252, 5.92, 23.089], [5.838, 0.667, 24.191], [4.694, 9.417, 24.615], [7.133, 2.416, 24.56], [4.313, 9.683, 19.478], [9.633, 6.687, 19.618], [9.946, 5.915, 24.613], [1.835, 4.167, 22.605], [8.886, 3.172, 16.225], [8.502, 2.414, 23.089], [8.503, 5.915, 23.088], [4.692, 2.421, 24.616], [7.8, 7.648, 19.07], [3.042, 9.354, 20.986], [6.196, 10.073, 18.313], [9.613, 4.163, 22.804], [5.132, 1.067, 20.086], [3.253, 2.42, 23.088], [7.085, 0.666, 22.604], [5.617, 1.474, 16.595], [5.838, 4.168, 24.192], [6.404, 10.112, 16.387], [7.083, 4.169, 22.605], [8.191, 6.02, 20.993], [1.835, 0.67, 22.604], [9.614, 7.666, 22.801], [6.448, 7.342, 20.602], [2.94, 8.876, 18.192], [1.656, 3.934, 18.672], [7.099, 0.512, 20.271], [0.668, 4.147, 15.766], [4.364, 7.669, 22.802], [9.945, 9.415, 24.615], [10.069, 0.716, 20.609], [0.548, 6.239, 20.979], [1.291, 8.013, 17.525], [8.003, 4.909, 18.189], [6.885, 2.491, 19.052], [9.8, 4.501, 19.664], [8.892, 0.576, 18.87], [4.675, 9.15, 15.927], [3.96, 0.392, 13.888], [10.425, 3.715, 12.981], [7.162, 8.1, 15.831], [3.552, 5.494, 16.673], [7.003, 6.537, 14.22], [0.27, 2.183, 17.819], [5.184, 2.05, 18.289], [9.748, 0.668, 17.101], [1.981, 1.983, 19.2], [10.133, 6.398, 17.627], [3.73, 2.763, 15.156], [4.455, 3.709, 18.339], [5.938, 5.364, 19.971], [8.229, 0.354, 16.095], [7.765, 5.607, 15.553], [2.558, 5.295, 13.692], [4.126, 7.405, 15.977], [7.391, 6.694, 17.303], [8.134, 7.644, 13.233], [2.611, 4.37, 15.395], [9.801, 2.808, 14.624], [5.093, 6.71, 14.484], [2.298, 7.602, 15.773]]}, "structure_after_r2SCAN": {"cell_angstrom": [10.5, 10.5, 30.0], "elements": "Si Si O O O O Si Si O Si Si Si O O Si O O O O O Si Si Si O Si Si O O Si Si O Si O O O O O Si Si O O O O O O O O O O O Si O Si O O O Si O O O Si O O O O O O O O Si Si O O O O O O O O Hf Hf O Hf Hf O O Hf O O Hf Hf O O O Hf O O O O O O O Hf O O Hf Hf Hf Hf O O Hf Hf O O O Hf Hf O O O O O O Hf O O Hf Hf O O O O Hf O O Hf O O O Hf O Hf O O O O O O O O O Nb O Nb Nb Nb O O O O O O O Nb Zr O Zr Nb O O", "tags": "010100010111011111010101011000001110111100011011101101011010000110011010122222112222222112211212121211111112222112212221112122121212211111221111111111111111111111111111111", "positions_angstrom": [[0.085, 1.847, 6.455], [1.014, 8.097, 9.438], [5.733, 1.923, 9.117], [1.574, 2.174, 11.419], [9.48, 2.924, 5.824], [9.494, 8.159, 6.395], [8.336, 3.964, 6.45], [0.968, 8.593, 12.395], [6.788, 7.422, 6.165], [3.178, 2.014, 11.337], [6.87, 2.202, 10.211], [3.623, 9.889, 12.602], [6.843, 3.628, 5.876], [3.264, 6.575, 11.507], [4.643, 7.353, 11.308], [4.023, 2.56, 12.608], [5.834, 6.281, 11.506], [10.02, 9.18, 12.821], [8.656, 5.58, 6.346], [5.766, 6.225, 17.67], [0.212, 9.227, 6.746], [0.56, 3.454, 11.501], [4.4, 2.756, 8.722], [0.4, 0.86, 15.208], [8.275, 7.118, 6.827], [8.749, 7.179, 9.918], [1.245, 8.871, 10.823], [4.267, 8.167, 5.384], [3.259, 9.254, 6.134], [3.869, 7.798, 8.502], [1.657, 8.867, 6.022], [5.261, 3.991, 6.137], [8.696, 1.647, 13.509], [8.255, 5.835, 10.643], [1.008, 7.011, 12.744], [4.216, 2.88, 5.512], [4.64, 8.647, 12.295], [7.278, 1.058, 13.034], [7.005, 5.152, 11.384], [3.624, 2.988, 10.104], [1.594, 2.156, 5.906], [10.28, 0.24, 6.259], [2.362, 7.375, 8.93], [4.772, 7.946, 9.812], [2.185, 9.352, 13.119], [8.092, 7.309, 8.447], [8.273, 1.694, 9.58], [3.492, 0.402, 11.309], [6.703, 3.785, 10.589], [3.715, 9.208, 7.704], [4.568, 1.803, 13.957], [8.377, 8.45, 10.89], [5.203, 6.975, 6.063], [7.32, 4.803, 12.936], [8.313, 3.641, 8.031], [7.472, 9.927, 13.07], [8.483, 8.781, 12.494], [0.012, 2.103, 8.056], [10.343, 7.011, 9.688], [4.516, 6.73, 7.502], [3.172, 1.799, 6.183], [5.078, 5.465, 5.437], [3.427, 1.845, 7.794], [1.377, 4.833, 11.299], [10.005, 3.41, 10.256], [3.462, 0.288, 5.626], [4.916, 3.97, 7.749], [6.191, 1.749, 14.011], [6.723, 1.343, 11.552], [9.313, 2.744, 8.925], [2.081, 5.851, 12.327], [0.502, 9.185, 8.364], [3.819, 0.249, 18.408], [4.692, 3.392, 22.858], [2.215, 1.636, 24.616], [5.024, 5.141, 24.67], [10.274, 1.634, 24.67], [2.215, 5.139, 24.616], [2.535, 5.851, 18.756], [7.994, 3.378, 20.09], [3.581, 8.638, 23.143], [7.464, 8.64, 24.614], [6.169, 6.887, 24.244], [0.918, 3.384, 24.245], [4.692, -0.111, 22.859], [2.164, 6.889, 22.657], [0.917, 6.885, 24.244], [1.531, -0.384, 19.446], [0.79, 1.709, 20.662], [0.92, -0.115, 24.245], [8.832, 8.637, 23.142], [4.768, 6.761, 19.942], [3.359, 4.874, 20.949], [9.944, -0.114, 22.858], [10.4, 3.55, 17.598], [7.414, 6.885, 22.657], [0.587, 8.94, 16.962], [2.215, 8.637, 24.616], [0.834, 7.568, 19.574], [7.466, 5.14, 24.617], [8.996, 8.984, 21.059], [6.374, 8.543, 20.673], [4.393, 4.882, 18.898], [8.694, 1.449, 21.036], [3.255, 1.813, 20.786], [2.512, 6.779, 20.575], [1.517, 3.623, 20.733], [3.58, 5.141, 23.143], [6.167, -0.112, 24.245], [5.023, 8.638, 24.669], [7.462, 1.637, 24.614], [4.691, 8.95, 19.533], [9.966, 6.019, 19.721], [10.275, 5.135, 24.667], [2.164, 3.388, 22.66], [9.18, 2.654, 16.253], [8.831, 1.635, 23.144], [8.831, 5.136, 23.142], [5.021, 1.641, 24.671], [8.141, 6.932, 19.171], [3.358, 8.621, 20.99], [6.497, 9.457, 18.254], [9.942, 3.384, 22.859], [5.532, 0.313, 20.136], [3.581, 1.64, 23.142], [7.414, -0.113, 22.658], [5.925, 0.86, 16.528], [6.166, 3.389, 24.246], [6.759, 9.506, 16.337], [7.411, 3.389, 22.66], [8.513, 5.261, 21.049], [2.164, -0.11, 22.658], [9.942, 6.887, 22.855], [6.754, 6.566, 20.658], [3.546, 8.033, 17.905], [2.082, 3.26, 18.814], [7.493, -0.207, 20.285], [0.969, 3.679, 15.825], [4.693, 6.89, 22.856], [10.274, 8.635, 24.669], [10.48, -0.088, 20.62], [0.858, 5.493, 21.059], [1.595, 7.3, 17.597], [8.345, 4.239, 18.221], [7.262, 1.756, 19.04], [10.124, 3.795, 19.7], [9.318, -0.142, 18.895], [5.043, 8.603, 15.711], [4.165, 0.239, 13.854], [10.549, 3.428, 13.051], [7.526, 7.544, 16.001], [3.977, 4.884, 16.856], [7.233, 6.105, 14.335], [0.621, 1.573, 17.818], [5.554, 1.285, 18.286], [10.175, 0.027, 17.098], [2.398, 1.296, 19.247], [10.468, 5.787, 17.723], [3.859, 2.585, 15.16], [4.752, 2.902, 18.472], [6.275, 4.61, 19.984], [8.606, -0.235, 16.18], [8.141, 5.102, 15.548], [2.669, 5.078, 13.599], [4.424, 6.977, 16.322], [7.741, 6.032, 17.368], [8.078, 7.445, 13.302], [2.827, 4.262, 15.369], [10.058, 2.348, 14.636], [5.407, 6.111, 14.803], [2.572, 6.692, 15.883]]}, "run_times": ["melt and quench of 2 cells with the learned potential PET-MAD, 64 runs (171 atoms): 4,089 to 6,558 s each on 4 vCPUs (AMD EPYC).", "r²SCAN relaxation, 128 runs (171 atoms): 105 to 1,025 s each on 16 vCPUs (AMD EPYC, Intel Xeon).", "HSE06 single point, 4 runs (171 atoms): 503 to 756 s each on 16 vCPUs (AMD EPYC)."]}